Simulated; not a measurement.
{"formula": "Mn2F5", "space_group": "C2/c", "property": "orbital make-up of the electronic states", "method": {"name": "r²SCAN+U (U = 1.7 eV on Mn), with Löwdin's projections of the states", "program": "our DFT code", "known_error": "In our tests on eleven compounds of Cr to Ni, VASP's U, which acts on other orbitals than our DFT code's, gave the d states 1 to 9 points more of the valence edge, in one made the lowest empty state another band's, and moved the d states' centre up by up to 0.4 eV and the anion's p down by up to 0.6 in the five where those were compared, while another choice of orbitals often changes a share by 10 to 60% of itself."}, "notes": ["Our DFT code projects the states on free atoms' orbitals, made orthogonal by Löwdin's method, and our own script averages over energy, so counts and shares are approximate.", "A shell's centre is the mean energy of the middle 80% of its filled states, over all its element's atoms, and its marks are the means around their 10% and 90% points. Its count includes its share of the bonds, so a formally empty shell has one too.", "What a shell has below the lowest energy that is counted, as in the 2s bands of N, O and F, is left out, so its count can be short.", "Energies are from the Fermi level, and states are counted down to −12 eV. A shell may have gaps between its marks, so its centre is a mean and needn't be a level. Weight in a distant band can pull a mark far out, and the centre too.", "The U lowers the filled states of the shell that it acts on and raises the empty ones, so these figures depend on its size.", "Densities of states are of both spins, and are converged to about 5%, except beside narrow peaks and in dips. Those at the Fermi level are averaged over about 0.1 eV, so beside a steep edge they take in its tail.", "The rest of the states lies in shells that aren't named, such as most elements' outer s, or in no orbital, as between the atoms. Most metals' empty p shells aren't projected on, so their neighbours' counts and shares take in part of that weight.", "The remaining notes are on the crystal's structure and ground state.", "r²SCAN+U can choose the wrong magnetic order, or give one to a crystal that really has none."], "caution": "The crystal's structure or ground state is in some doubt; see the notes after the results.", "values": {"filled_shells": {"Mn 3d": {"electrons_per_atom": 4.9, "centre_eV": -3.35, "lower_mark_eV": -6.3, "upper_mark_eV": -1.3}, "F 2p": {"electrons_per_atom": 5.7, "centre_eV": -4.63, "lower_mark_eV": -6.5, "upper_mark_eV": -2.7}}, "states_at_the_fermi_level_per_eV_per_atom": 0.097, "mean_states_per_eV_per_atom_in_ranges_from_the_fermi_level": {"−1.5 to 0 eV": 0.17, "−0.3 to 0 eV": 0.13, "0 to 0.3 eV": 0.15, "0 to 1.5 eV": 0.096}, "shares_at_the_fermi_level_percent": {"Mn 3d": 64, "F 2p": 33, "the rest": 3}, "states_at_the_fermi_level_per_eV_per_atom_of_its_element": {"Mn 3d": 0.22, "F 2p": 0.044}}, "structure": {"cell": {"a": 12.408, "b": 4.779, "c": 5.298, "beta": 98.05}, "sites": [["Mn", "8f", 0.123, 0.2219, 0.1005], ["F", "4e", 0, 0.9697, 0.25], ["F", "8f", 0.0966, 0.4424, 0.3951], ["F", "8f", 0.2056, 0.0646, 0.833]], "relaxed_in": "r²SCAN+U (U = 1.7 eV on Mn)", "starting_structure": "a calculated one from the Materials Project"}, "ground_state": {"method": "r²SCAN+U", "program": "our DFT code", "energy_above_hull_meV_per_atom": 47, "magnetic_order": "antiferromagnetic", "kind_of_order_is_decided_in_this_method": false}, "notes_on_the_results": {"notes": ["Within 1.5 eV of the Fermi level the density of states, per eV and atom and averaged over about 0.1 eV, is highest (0.52) at the lower end of that range. Within 1.5 eV of the Fermi level it is lowest (0.000) at the upper end of that range.", "The remaining notes are on the crystal's structure and ground state.", "Started from a learned potential's guess instead, DFT relaxes the crystal into another form, with space group C2/c and 12.36 Å³ per atom, which is 14 meV per atom lower.", "The crystal lies 47 meV per atom above another structure of this formula, one from our own calculations in space group P-1.", "The magnetic order is undecided, since the lowest states are too close to rank with confidence.", "The electrons with a U may settle in several states, and this is the lowest that a search found in this cell.", "The crystal comes out as a metal with its U, which suits insulators: a U favours moments, and an order of charges or orbitals that would open a gap can be missed."]}, "run_times": {"this_property": ["Our DFT code, r²SCAN+U single point with density of states (28 atoms, 168 k-points, 1,092-point k-mesh for the density of states, spin-polarised): 3.0 min on 16 vCPUs (Intel Xeon)."]}}